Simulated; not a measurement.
{"formula": "Sr6Mn3FeO14", "space_group": "Amm2", "property": "plasma frequency and Fermi velocity", "method": {"name": "r²SCAN+U (U = 1.7 eV on Mn and 2.5 eV on Fe)", "program": "The DFT code and BoltzTraP2 26.3.1", "known_error": "In our tests on 28 metals, its plasma frequencies missed the measured ones by 13% in the median and were mostly too high, most of all in the magnets Fe and FeSn, at 1.7 and 2.6 times the measured."}, "notes": ["BoltzTraP2 interpolated the bands from 335 irreducible k-points. The sums over the Fermi surface are at 300 K, without spin–orbit coupling. The plasma frequency is Drude's, unscreened. All electrons are taken to have one mean free path λ, which isn't calculated. Correlations that make electrons heavier are left out.", "These figures depend on the U, and this method can leave a real Mott insulator metallic.", "These are the figures of the magnetic order that is given, and can change much with that order.", "The remaining notes are on the crystal's structure and ground state.", "r²SCAN+U can choose the wrong magnetic order, or give one to a crystal that really has none."], "caution": "Some of these results are doubtful; see the notes after them.", "values": {"plasma_frequency_eV": 1.68, "rms_fermi_velocity_1e5_m_per_s": 5.05, "resistivity_times_mean_free_path_1e-16_ohm_m2": 91.0, "lowest_plasma_frequency_eV": 0.38, "highest_plasma_frequency_eV": 2.04, "resistivity_times_mean_free_path_along_best_axis_1e-16_ohm_m2": 62.3, "resistivity_times_mean_free_path_along_worst_axis_1e-16_ohm_m2": null, "spin_polarisation_of_current_percent": 100}, "structure": {"cell": {"a": 5.408, "b": 5.408, "c": 20.034}, "sites": [["Sr", "2a", 0, 0, -0.0003], ["Sr", "2a", 0, 0, 0.1824], ["Sr", "2a", 0, 0, 0.3662], ["Sr", "2b", 0.5, 0, 0.5], ["Sr", "2b", 0.5, 0, 0.6823], ["Sr", "2b", 0.5, 0, 0.8657], ["Mn", "2a", 0, 0, 0.5858], ["Mn", "2a", 0, 0, 0.7791], ["Mn", "2b", 0.5, 0, 0.28], ["Fe", "2b", 0.5, 0, 0.0866], ["O", "2a", 0, 0, 0.4907], ["O", "2a", 0, 0, 0.6835], ["O", "2a", 0, 0, 0.8741], ["O", "2b", 0.5, 0, 0.1825], ["O", "2b", 0.5, 0, 0.3746], ["O", "2b", 0.5, 0, 0.9903], ["O", "8f", 0.2484, 0.2483, 0.5871], ["O", "8f", 0.2504, 0.2497, 0.2784]], "relaxed_in": "r²SCAN+U (U = 1.7 eV on Mn and 2.5 eV on Fe)", "starting_structure": "a calculated one from the Materials Project"}, "ground_state": {"method": "r²SCAN+U", "program": "dft", "energy_above_hull_meV_per_atom": 14, "magnetic_order": "ferrimagnetic", "kind_of_order_is_decided_in_this_method": false}, "notes_on_the_results": {"notes": ["The plasma frequency is 2.04 eV along b, 2.04 along a and 0.38 along c, with a root mean square of 1.68.", "The resistivity times λ is 62.3 × 10⁻¹⁶ Ω m² along b, 62.3 along a and 1100 along c, with a harmonic mean of 91.0. A product of over 999 isn't given as a value, since it is only rough, and the k-mesh's noise can make it far too low.", "The mean plasma frequency is 1.68 eV for the majority spin and 0.00 eV for the minority spin, which add in squares. In these sums the two spins have 0.05 and 0.00 states per eV and atom. With one relaxation time, the current's spin polarisation is 100%, in favour of the majority spin.", "The remaining notes are on the crystal's structure and ground state.", "The magnetic order is undecided, since the lowest states are too close to rank with confidence.", "The crystal comes out as a metal with its U, which suits insulators: a U favours moments, and an order of charges or orbitals that would open a gap can be missed."]}, "run_times": {"this_property": ["r²SCAN+U single point with band energies, 5 runs (24 atoms, 320 k-points, spin-polarised): from 75 s (bands at 56 k-points) to 3.4 min (bands at 320 k-points) on 16 vCPUs (AMD EPYC), summing to 12 min.", "BoltzTraP2, band interpolation and Boltzmann transport, 3 runs (24 atoms, 8 bands): from 3 s (56 irreducible k-points) to 3 s (335 irreducible k-points) on 4 vCPUs (Intel Xeon), summing to 9 s.", "Together these used 3.3 vCPU-hours."]}}